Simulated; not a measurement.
{"formula": "Ge3Te2Se", "space_group": "P-3m1", "property": "lattice thermal conductivity", "of": {"temperature_K": 300}, "method": {"name": "harmonic phonons by finite displacements in r²SCAN+rVV10", "program": "Our DFT code for the forces and phonopy 4.13 for the interpolation, with our own scripts for the force constants and sums", "known_error": "In our tests of r²SCAN, 11 of 136 crystals with a measured structure had an imaginary mode, and in 7 crystals whose lowest mode was at 20i to 73i cm⁻¹, VASP's lay within 9 cm⁻¹ of it."}, "notes": ["The values leave out spin–orbit coupling.", "The remaining notes are on the crystal's structure and ground state.", "With spin–orbit coupling a gap in r²SCAN+rVV10 is usually too narrow, so it needn't be nearer the real one than the gap without."], "caution": "Some of these results are doubtful; see the notes after them.", "structure": {"cell": {"a": 4.118, "c": 10.044}, "sites": [["Ge", "1a", 0, 0, 0], ["Ge", "2d", "1/3", "2/3", 0.3473], ["Te", "2d", "1/3", "2/3", 0.8261], ["Se", "1b", 0, 0, 0.5]], "relaxed_in": "r²SCAN+rVV10", "starting_structure": "a calculated one from the Materials Project"}, "values": {"conductivity_W_per_m_K": null}, "ground_state": {"method": "r²SCAN+rVV10", "program": "our DFT code", "energy_above_hull_meV_per_atom": 64, "magnetic_order": "none"}, "notes_on_the_results": {"notes": ["No conductivity was calculated, since the Boltzmann equation needs every phonon to be real.", "There are imaginary modes at 3 of the 4 wavevectors that were calculated. The lowest calculated mode is 116i cm⁻¹ at Γ. It has 58% of its kinetic energy on Ge, 21% on Se and 20% on Te, and moves the atoms mostly perpendicular to c. So the crystal would distort at 0 K, unless zero-point motion prevents it. Heat can make such a structure stable, which harmonic phonons can't show.", "The remaining notes are on the crystal's structure and ground state.", "Another structure of this formula, one from OQMD in space group P3m1, lies 19 meV per atom below the crystal.", "In r²SCAN+rVV10, a gap as narrow as this crystal's is often half the real one, or less."]}, "run_times": {"this_property": ["Our DFT code, r²SCAN+rVV10 single point (6 atoms, 400 k-points): 16 s on 4 vCPUs (AMD EPYC).", "Our DFT code, r²SCAN+rVV10 single point, 25 runs: from 12 s (6 atoms, 400 k-points) to 36 s (12 atoms, 200 k-points) on 16 vCPUs (AMD EPYC), summing to 10 min.", "phonopy, phonon spectrum and thermal properties from given force constants (6 atoms): 2 s on 4 vCPUs (Intel Xeon).", "phonopy, phonon density of states from given force constants (6 atoms): 2 s on 4 vCPUs (Intel Xeon).", "Together these used 2.8 vCPU-hours."]}}